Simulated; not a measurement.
{"formula": "Ir2CrAl", "space_group": "I4/mmm", "property": "Mössbauer parameters", "of": {"nucleus": "193Ir"}, "method": {"name": "r²SCAN", "program": "dft", "known_error": "These runs use the DFT code's usual PAW data, as the ground state did."}, "notes": ["The hyperfine field rests on the calculated magnetic order, leaves out its orbital and dipolar parts, which can be as large, and isn't given as a value. It has hardly been tested at this nucleus, and may be several times off.", "Spin–orbit coupling is left out, which can move the gradients at and beside Ir. In our tests it moved some heavy elements' by next to nothing, and Bi's in Bi₂Se₃ by over half.", "The gradients are those of the magnetic state, whose order, uneven filling of the orbitals or slight distortion can give a site a gradient or an asymmetry that the structure's symmetry forbids.", "The line was fitted to shifts from −2.26 to +0.26 mm/s, so one outside that range may be further off.", "The remaining notes are on the crystal's structure and ground state.", "r²SCAN puts the magnetic metals Cr, Fe and Co too low in energy beside many of their compounds, so one that has been made can seem unstable, most of all where that element is among its competing phases.", "r²SCAN can give a metal moments that are too large, or that the real one lacks, and can choose the wrong order."], "values": {"sites": {"Ir": {"isomer_shift_mm_per_s": 0.28, "quadrupole_splitting_mm_per_s": 2.73, "Vzz_1e21_V_per_m2": 17.7, "asymmetry": 0.01, "Vzz_axis": "along c", "contact_hyperfine_field_T": null}}}, "structure": {"cell": {"a": 4.05, "c": 6.653}, "sites": [["Ir", "4d", 0, 0.5, 0.25], ["Cr", "2a", 0, 0, 0], ["Al", "2b", 0, 0, 0.5]], "relaxed_in": "r²SCAN", "starting_structure": "a calculated one from the Alexandria database"}, "ground_state": {"method": "r²SCAN", "program": "dft", "energy_above_hull_meV_per_atom": 23, "magnetic_order": "antiferromagnetic"}, "notes_on_the_results": {"notes": ["The parameters are for atoms at rest. Velocities are for the γ ray of 73 keV. The splitting has the sign of eQVzz, for the ground level's tabulated quadrupole moment Q of +751 mb (Stone, IAEA, INDC(NDS)-0833, 2021).", "At Ir the calculation gives a contact hyperfine field of size 10.6 T.", "By Löwdin's projections in the DFT code, Ir's d orbitals hold 8.07 electrons, and dxy + dx²−y² − (dxz + dyz)/2 − dz² is −0.08, with z along the axis of Vzz. These counts move charge from anions to cations, so they compare only between sites with like neighbours, and to about 0.03 electron. A positive imbalance makes Vzz more positive, but uneven p orbitals, which aren't counted, often outweigh it.", "The isomer shift is against Ir metal, from the density at the nucleus by a straight line that is fitted to the measured shifts of 7 sites. So few sites make the known error itself unsure, and five of them are complex ions, which we calculated in salts of our own choice."]}, "run_times": {"this_property": ["r²SCAN single point with electric field gradients (8 atoms, 4,000 k-points, spin-polarised): 83 s on 16 vCPUs (Intel Xeon).", "r²SCAN single point with electric field gradients on a coarser k-mesh as a check (8 atoms, 1,728 k-points, spin-polarised): 51 s on 16 vCPUs (Intel Xeon).", "r²SCAN single point (8 atoms, 2,304 k-points, spin-polarised): 2.4 min on 16 vCPUs (Intel Xeon).", "Together these used 74 vCPU-minutes."]}}